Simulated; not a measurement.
{"formula": "Ba3Rh2HfO9", "space_group": "P-3m1", "property": "plasma frequency and Fermi velocity", "method": {"name": "r²SCAN", "program": "The DFT code and BoltzTraP2 26.3.1", "known_error": "In our tests on 28 metals, its plasma frequencies missed the measured ones by 13% in the median and were mostly too high, most of all in the magnets Fe and FeSn, at 1.7 and 2.6 times the measured."}, "notes": ["BoltzTraP2 interpolated the bands from 336 irreducible k-points. The sums over the Fermi surface are at 300 K, without spin–orbit coupling. The plasma frequency is Drude's, unscreened. All electrons are taken to have one mean free path λ, which isn't calculated. Correlations that make electrons heavier are left out.", "These are the figures of the magnetic order that is given, and can change much with that order.", "The remaining notes are on the crystal's structure and ground state.", "Without a U, r²SCAN can turn an insulating oxide or halide with moments into a metal.", "The magnetic orders were compared without spin–orbit coupling, which is strong on Rh, and can change which is lowest.", "r²SCAN can give a metal moments that are too large, or that the real one lacks, and can choose the wrong order."], "caution": "The crystal's structure or ground state is in some doubt; see the notes after the results.", "values": {"plasma_frequency_eV": 1.42, "rms_fermi_velocity_1e5_m_per_s": 1.35, "resistivity_times_mean_free_path_1e-16_ohm_m2": 35.1, "lowest_plasma_frequency_eV": 1.41, "highest_plasma_frequency_eV": 1.44, "resistivity_times_mean_free_path_along_best_axis_1e-16_ohm_m2": 31.3, "resistivity_times_mean_free_path_along_worst_axis_1e-16_ohm_m2": 37.4, "spin_polarisation_of_current_percent": -100}, "structure": {"cell": {"a": 5.732, "c": 7.038}, "sites": [["Ba", "1a", 0, 0, 0], ["Ba", "2d", "1/3", "2/3", 0.3226], ["Rh", "2d", "1/3", "2/3", 0.835], ["Hf", "1b", 0, 0, 0.5], ["O", "3e", 0.5, 0, 0], ["O", "6i", 0.17, 0.83, 0.6697]], "relaxed_in": "r²SCAN", "starting_structure": "a calculated one from the Alexandria database"}, "ground_state": {"method": "r²SCAN", "program": "dft", "energy_above_hull_meV_per_atom": 39, "magnetic_order": "ferromagnetic"}, "notes_on_the_results": {"notes": ["The plasma frequency is 1.41 eV in the ab plane and 1.44 along c, with a root mean square of 1.42.", "The resistivity times λ is 37.4 × 10⁻¹⁶ Ω m² in the ab plane and 31.3 along c, with a harmonic mean of 35.1.", "The mean plasma frequency is 0.00 eV for the majority spin and 1.42 eV for the minority spin, which add in squares. In these sums the two spins have 0.00 and 0.56 states per eV and atom. With one relaxation time, the current's spin polarisation is 100%, in favour of the minority spin.", "The remaining notes are on the crystal's structure and ground state.", "The Rh ions lie on a symmetry axis and, by a rough count from the net moment, may have their d level partly filled. Uniform strains that split it led to no clearly lower state, but no run started from a Jahn–Teller distortion that alternates from ion to ion. So r²SCAN could have missed a gap that needs such a distortion, or an order of the orbitals or charges.", "The ground state's Fermi level lies about 0.3 eV below a gap of about 0.4 eV, with 2 holes between them for every 15 atoms."]}, "run_times": {"this_property": ["r²SCAN single point with band energies, 5 runs (15 atoms, 576 k-points, spin-polarised): from 28 s (bands at 55 k-points) to 58 s (bands at 320 k-points) on 16 vCPUs (AMD EPYC), summing to 3.5 min.", "BoltzTraP2, band interpolation and Boltzmann transport, 3 runs (15 atoms): from 4 s (8 bands, 55 irreducible k-points) to 4 s (9 bands, 336 irreducible k-points) on 4 vCPUs (AMD EPYC), summing to 12 s.", "Together these used 57 vCPU-minutes."]}}